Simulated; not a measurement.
{"formula": "K2Bi2SeS3", "space_group": "P1", "property": "refractive index and optical absorption", "method": {"name": "r²SCAN with spin–orbit coupling, by independent particles, with the shift that would give HSE06's gap without the coupling, and without excitons, local fields or phonons", "program": "dft", "known_error": "In our tests it missed 15 measured gaps of compounds of Tl, Pb or Bi by 0.4 eV on average, mostly too low, and eight refractive indices were 4% too high."}, "notes": ["Each transition is smeared by 0.1 eV, which limits how well an onset is placed.", "The remaining notes are on the crystal's structure and ground state.", "Without spin–orbit coupling, the gap in r²SCAN+rVV10 of a compound of Pb, Bi or Po can be far wider than the real one, as it is in PbTe and Bi₂Te₃.", "With spin–orbit coupling a gap in r²SCAN+rVV10 is usually too narrow, so it needn't be nearer the real one than the gap without."], "structure": {"cell": {"a": 6.197, "b": 6.336, "c": 7.205, "alpha": 112.38, "beta": 111.41, "gamma": 91.6}, "sites": [["K", "1a", 0, 0, 0], ["K", "1a", 0.2658, 0.7408, 0.5107], ["Bi", "1a", 0.5369, 0.452, 0.9985], ["Bi", "1a", 0.7171, 0.2759, 0.4916], ["Se", "1a", 0.9629, 0.4887, 0.9726], ["S", "1a", 0.3214, 0.2494, 0.5295], ["S", "1a", 0.51, 0.0611, 0.0226], ["S", "1a", 0.7448, 0.6676, 0.4662]], "relaxed_in": "r²SCAN+rVV10", "starting_structure": "a calculated one from the Open Quantum Materials Database"}, "values": {"refractive_index_at_long_wavelengths": 2.66, "electronic_permittivity": 7.05, "refractive_index_at_589_nm": 3.25, "refractive_index_at_589_nm_by_polarisation": {"at 18° from b": 2.71, "at 41° from a": 3.31, "at 15° from c": 3.66}, "birefringence_at_long_wavelengths": 0.513, "birefringence_at_589_nm": 0.953, "abbe_number": null, "onset_of_direct_absorption_at_1_per_μm_eV": 1.72, "onset_above_band_gap_eV": 0.16, "onset_of_direct_absorption_at_10_per_μm_eV": 2.18, "direct_absorption_at_589_nm_per_μm": 7.8, "efficiency_of_an_ideal_solar_cell_0.5_μm_thick_by_direct_absorption_percent": 26.3}, "ground_state": {"method": "r²SCAN+rVV10", "program": "dft", "energy_above_hull_meV_per_atom": 57, "magnetic_order": "none"}, "notes_on_the_results": {"notes": ["Every transition is moved up by 0.34 eV, which without the coupling would make the least direct gap 2.08 eV, as in HSE06. The coupling narrows r²SCAN's least direct gap by 0.50 eV, to 1.25 eV, which the shift makes 1.59 eV. It narrows r²SCAN's band gap by 0.34 eV, and the same change turns the 1.90 eV in HSE06 into 1.56 eV.", "Some polarisation reaches 1 per μm at 1.62 eV, and at 1.90 eV all of them do, a spread of 0.28 eV. The first polarisation lies at 11° from a and the last nearly perpendicular to the ac plane, 88° apart.", "Up to 9 eV, the mean ε₂, smoothed by 0.1 eV, has peaks of 7.6 at 3.2 eV, 8.3 at 4.4 eV and 4.2 at 8.3 eV.", "Light of 589 nm lies above the direct gap, so the index there is the real part of a complex one, which we haven't tested and which can change fast with the wavelength. The mean index doesn't rise from 656 nm to 486, where it is 3.17 and 3.16, so it has no Abbe number.", "Sunlight (AM1.5G) offers 26.8 mA/cm² above the band gap of 1.56 eV, of which a film 500 nm thick on a mirror, with no reflection at its front, absorbs 22.7. With only the radiative loss of a perfect absorber with that gap, a film's efficiency would be 26.3%.", "Without the coupling, by the same functional and shift, absorption would reach 1 per μm at 2.08 eV, which is 0.18 eV above its band gap of 1.90 eV; the spread between polarisations would be 0.42 eV; at 589 nm the absorption would be 1.5 per μm and the index 3.07; a film's efficiency would be 18.5%."]}, "run_times": {"this_property": ["r²SCAN single point (8 atoms, 48 k-points): 19 s on 4 vCPUs (Intel Xeon).", "r²SCAN single point (8 atoms, 180 k-points): 13 s on 16 vCPUs (Intel Xeon).", "r²SCAN single point with band energies (8 atoms, 48 k-points, bands at 197 k-points): 6 s on 16 vCPUs (AMD EPYC).", "r²SCAN single point with band energies, 3 runs (8 atoms, 48 k-points): from 13 s (bands at 15 k-points) to 30 s (bands at 60 k-points) on 4 vCPUs (Intel Xeon), summing to 64 s.", "HSE06 single point with band energies (8 atoms, 48 k-points, bands at 6 k-points): 28 s on 16 vCPUs (Intel Xeon).", "r²SCAN+SOC single point with band energies (8 atoms, 48 k-points, with a search for the band edges over many further k-points): 23 s on 16 vCPUs (AMD EPYC).", "r²SCAN+SOC single point with independent-particle optics (8 atoms, 100 k-points, 800-point k-mesh for the optics, 168 bands): 7.9 min on 16 vCPUs (Intel Xeon).", "r²SCAN single point with independent-particle optics (8 atoms, 100 k-points, 800-point k-mesh for the optics, 84 bands): 32 s on 16 vCPUs (AMD EPYC).", "r²SCAN single point with independent-particle optics (8 atoms, 96 k-points, 48-point k-mesh for the optics, 84 bands, k·p interpolation between the k-points): 75 s on 4 vCPUs (Intel Xeon).", "Together these used 2.7 vCPU-hours."]}}